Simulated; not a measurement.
{"series": "CH2CCCHCHCH* → CH2CCCHCHC* + H*, on the clean faces of conductors", "what_changes": "the face", "about": "These values are gathered from the members' own records, and the series may have further members that aren't given here. A pair of members is compared in the methods that have both. The methods disagree on it if two put it in opposite orders, each by more than any stated margin, and it's otherwise too close to tell if one is within that margin. Signs are counted likewise. A percentage is null where the mean size is within the margin. Agreement between methods doesn't show that they're right.", "quantities": [{"quantity": "the reaction's energy, in eV", "methods_and_checks": ["Plane-wave PAW DFT. rev-vdW-DF2 made the structures and vibrations, from starts that learned potentials proposed, and r²SCAN+rVV10, optB88-vdW and RPBE are single points on those structures. optB88-vdW is close kin to rev-vdW-DF2, so their agreement shows little, and RPBE has no dispersion, so it binds large fragments too weakly. A star marks what is adsorbed. Each fragment is alone in its cell on a clean face, where a film that grows is crowded and rough. Energies are electronic, with no zero-point energy unless they say so. Against 9 binding energies of H, O and small molecules on Ru, Rh and Ir, derived from measurements, the mean absolute error was 0.33 eV (29% of the mean size) in rev-vdW-DF2, 0.49 (43%) in r²SCAN+rVV10, 0.33 (29%) in optB88-vdW and 0.29 (25%) in RPBE. In rev-vdW-DF2, all of them were too strong. RPBE's error is mostly that of NH₃ and two alkanes, which it binds too weakly or not at all. In rev-vdW-DF2, 7 differences between them of over 0.2 eV (0.61 on average) were 25% off, and 100% had the right sign. So rev-vdW-DF2 missed our pass mark (0.2 eV and 25%, with differences under 50% off and 85% right in sign). Trends between faces are barely tested. No measured case had a halogen, a precursor or a large ligand, or was on Mo or a compound."], "members": [{"member": "IrAl(110)", "rev-vdW-DF2": 0.03, "r²SCAN+rVV10": 0.13, "optB88-vdW": -0.02, "RPBE": 0.11}, {"member": "Rh(211)", "rev-vdW-DF2": -0.32, "r²SCAN+rVV10": -0.4, "optB88-vdW": -0.25, "RPBE": -0.3}], "agreement": {"margin": 0.05, "all methods but RPBE": {"on_each_member's_sign": {"agree": 1, "disagree": 0, "too_close_to_tell": 1}, "on_each_pair's_order": {"agree": 1, "disagree": 0}}, "all methods": {"on_each_member's_sign": {"agree": 1, "disagree": 0, "too_close_to_tell": 1}, "on_each_pair's_order": {"agree": 1, "disagree": 0}}, "r²SCAN+rVV10 against rev-vdW-DF2": {"on_each_member's_sign": {"agree": 1, "disagree": 0, "too_close_to_tell": 1}, "on_each_pair's_order": {"agree": 1, "disagree": 0}, "mean_difference": 0.01, "mean_absolute_difference_as_percent_of_the_mean_size": 51.4, "mean_absolute_difference_in_changes_between_members_as_percent_of_their_mean_size": 51.4}, "optB88-vdW against rev-vdW-DF2": {"on_each_member's_sign": {"agree": 1, "disagree": 0, "too_close_to_tell": 1}, "on_each_pair's_order": {"agree": 1, "disagree": 0}, "mean_difference": 0.01, "mean_absolute_difference_as_percent_of_the_mean_size": 34.3, "mean_absolute_difference_in_changes_between_members_as_percent_of_their_mean_size": 34.3}, "RPBE against rev-vdW-DF2": {"on_each_member's_sign": {"agree": 1, "disagree": 0, "too_close_to_tell": 1}, "on_each_pair's_order": {"agree": 1, "disagree": 0}, "mean_difference": 0.05, "mean_absolute_difference_as_percent_of_the_mean_size": 28.6, "mean_absolute_difference_in_changes_between_members_as_percent_of_their_mean_size": 17.1}}}, {"quantity": "the barrier, as the rise from the reactants to the highest of them, the top and the products, in eV", "methods_and_checks": ["Plane-wave PAW DFT. rev-vdW-DF2 made the structures and vibrations, from starts that learned potentials proposed, and r²SCAN+rVV10, optB88-vdW and RPBE are single points on those structures. optB88-vdW is close kin to rev-vdW-DF2, so their agreement shows little, and RPBE has no dispersion, so it binds large fragments too weakly. A star marks what is adsorbed. Each fragment is alone in its cell on a clean face, where a film that grows is crowded and rough. Energies are electronic, with no zero-point energy unless they say so. Against 15 barriers of small molecules on Ru, Rh, Ir and NiAl, derived from measurements (three are those of functionals that match molecular beams, one of them RPBE), the mean absolute error was 0.41 eV (46% of the mean size) in rev-vdW-DF2, 0.50 (55%) in r²SCAN+rVV10, 0.35 (39%) in optB88-vdW and 0.16 (18%) in RPBE. On average rev-vdW-DF2 put the 7 from the gas 0.56 eV (77%) too low, the 5 splittings on the surface 0.29 eV (31%) too low and the 3 recombinations 0.28 eV (22%) too high. In rev-vdW-DF2, 29 differences between them of over 0.2 eV (0.87 on average) were 58% off, and 86% had the right sign. So rev-vdW-DF2 missed our pass mark (0.2 eV and 25%, with differences under 50% off and 85% right in sign). RPBE met it. Trends between faces are barely tested. No measured case had a halogen, a precursor or a large ligand, or was on Mo or a silicide."], "members": [{"member": "IrAl(110)", "rev-vdW-DF2": 0.87, "r²SCAN+rVV10": 1.01, "optB88-vdW": 0.86, "RPBE": 0.83}, {"member": "Rh(211)", "rev-vdW-DF2": 0.5, "r²SCAN+rVV10": 0.52, "optB88-vdW": 0.56, "RPBE": 0.56}], "agreement": {"margin": 0.05, "all methods but RPBE": {"on_each_member's_sign": {"agree": 2, "disagree": 0}, "on_each_pair's_order": {"agree": 1, "disagree": 0}}, "all methods": {"on_each_member's_sign": {"agree": 2, "disagree": 0}, "on_each_pair's_order": {"agree": 1, "disagree": 0}}, "r²SCAN+rVV10 against rev-vdW-DF2": {"on_each_member's_sign": {"agree": 2, "disagree": 0}, "on_each_pair's_order": {"agree": 1, "disagree": 0}, "mean_difference": 0.08, "mean_absolute_difference_as_percent_of_the_mean_size": 11.7, "mean_absolute_difference_in_changes_between_members_as_percent_of_their_mean_size": 32.4}, "optB88-vdW against rev-vdW-DF2": {"on_each_member's_sign": {"agree": 2, "disagree": 0}, "on_each_pair's_order": {"agree": 1, "disagree": 0}, "mean_difference": 0.025, "mean_absolute_difference_as_percent_of_the_mean_size": 5.1, "mean_absolute_difference_in_changes_between_members_as_percent_of_their_mean_size": 18.9}, "RPBE against rev-vdW-DF2": {"on_each_member's_sign": {"agree": 2, "disagree": 0}, "on_each_pair's_order": {"agree": 1, "disagree": 0}, "mean_difference": 0.01, "mean_absolute_difference_as_percent_of_the_mean_size": 7.3, "mean_absolute_difference_in_changes_between_members_as_percent_of_their_mean_size": 27.0}}}]}